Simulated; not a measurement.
{"property": "capture of carriers at a defect's level", "host": "α-Al₂O₃", "formula": "Al2O3", "space_group": "R-3c", "defect": "Si on a site of Al next to an interstitial O", "symbol": "Si_Al–O_i", "level": "(+1/0)", "method": "Every value is calculated by DFT, and not measured, in our plane-wave PAW DFT code. Each is under its method's name: the screened hybrid HSE06; DD-r²SCAN, which is r²SCAN with a share of 1/ε∞ = 0.322 of unscreened exact exchange; the middle-range hybrid HISS; or plain r²SCAN, whose gap is too narrow. The cell has 190 sites, on r²SCAN's lattice, with one mean-value k-point and smooth cutoffs centred on 510 eV (HSE06 and HISS) and 540 eV (DD-r²SCAN and r²SCAN). Each charge's start came from a search of many sites, shapes and spins in r²SCAN and HSE06, on an earlier build. HSE06 relaxed those starts. To find two states that a downhill path joins, one charge's structure is then given the other charge and relaxed. Each method relaxed both states at those spins, and followed each along the line through the minima, with closed shells kept unpolarised. Lower electronic states were searched for at both minima's structures, and not at the other points. The points take a looser SCF tolerance than the default, which moved a test's energy by under 0.2 meV. Where the carrier leaves its orbital on the defect, the difference of the two curves is extended as a straight line. Levels have Kumagai and Oba's correction (Phys. Rev. B 89, 195205), and count from that method's own band edges. The ions beyond the cell are added, as a second vibration that a point charge displaces, to the relaxation energies, Huang–Rhys factors, light, barriers and cross-sections. Cross-sections follow Alkauskas, Yan and Van de Walle (Phys. Rev. B 90, 075202), on each method's anharmonic curves. All take HSE06's electron–phonon coupling with the bands within 26 meV of the edge, uncorrected for the cell's charge, and a point charge's Sommerfeld factor at HSE06's harmonic mean mass. That analysis is by our own code. There is no spin–orbit coupling, dispersion term, vibrational entropy or narrowing of the gap by vibrations.", "lab_check": {"result": "This kind missed most of the marks that were set before it was compared with measurements. Only its levels passed. The figures are HSE06's, mostly for Si, Ge and GaN, and no gate oxide or silicon nitride was checked.", "levels": "Passed in HSE06 and DD-r²SCAN, and missed in the other two. 55 of 57 were found, and missed by 0.13 eV on average (10% of the gap), and by up to 0.67. DD-r²SCAN's missed by 0.13, HISS's by 0.18 and r²SCAN's by 0.28. Differences within a host missed by 0.14 eV, which is 90% of their mean size, though those over 0.2 eV had the right sign in 93% of pairs. The only three in oxides (Ga₂O₃ and ZnO) were all about 0.4 eV too shallow (34 to 71% of their depth). HSE06's gaps of GaN and AlN are 8% too narrow, and the other hybrids' 5 to 16% too wide. Oxides' gaps may be further off.", "relaxation_energies": "Missed. 20 were too large by 0.17 eV on average (53% of the measured mean), as an offset and not a factor, and the other hybrids' were larger still. In GaN about 0.07 eV of that comes from how the measured ones are defined. Changes within a host were good to 28%, and those over 0.1 eV had the right sign in 96% of pairs. Ten phonon energies were 37% too low, largely as they leave out the ions beyond the cell.", "light": "Missed. All 16 energies were too low, by 0.45 eV on average (17%; DD-r²SCAN's missed by 12% and HISS's by 11%) and by up to 1.3 in ZnO, though changes over 0.2 eV within a host all had the right sign. Ten widths in GaN were within 11% on average, but their order was unreliable.", "cross_sections": "Missed badly. 30 of 44 got a value. The 16 that release under three times their relaxation energy were off by a median factor of 10, and by up to 10⁵. The other 14 were off by a median factor of about 6,000, and by up to 10¹⁰ or more, nearly all too low, as were all 7 at attractive centres.", "barriers": "Missed. The cross-sections' own had a value for only 11, which missed by 0.02 eV on average, or as much as their size. Of the 16 classical barriers on the curves, 8 were under 0.1 eV, and the rest were 0.12 to 2.3 eV. So a high barrier or a small cross-section here doesn't show that the real capture is slow."}, "known_error": "A random sample, of 69 levels of 25 defects, was repeated in HSE06 in a cell about twice as large, at one k-point. In gaps over 2 eV the levels moved by 0.3% of the gap on average, the relaxation energies by 1.5% of their mean and the barriers by 5% of theirs. In narrower gaps those were 1.3%, 7% and 27%, the last mostly in a few cases. Cross-sections typically moved under twofold, but at worst by over 10⁵ (in Ge). By the later, fuller set of those repeats, about one in nine distances between the minima, and one in seven Huang–Rhys factors, moved by 10% or more. Searching 26 crossings in all coordinates changed their barriers by about 20% of their mean, and lowered 5 by over 0.1 eV. In a small cell, VASP's HSE06 repeated 172 sums of the two relaxation energies to 0.3% of their mean in the wider gaps, and to 0.5% in the narrower. In one more it ended in another electronic state, and was 55% higher. A barrier that rests on an extended curve is rough. Searching 61 defects again, with three times the random moves, found a lower state at 7 of their 183 stable charges (4%).", "definitions": "Q is the mass-weighted distance along the straight line from the higher charge's minimum (x = 0) to the lower's (x = 1). A charge's relaxation energy is its energy at the other's structure above its own minimum. Its phonon energy is from the cell's curvature along Q about that minimum, and its Huang–Rhys factor counts the phonons in its relaxation. A barrier on the curves is the least classical energy at which the two states meet, with the carrier at its band's edge. Tunnelling or a crossing off the line can make a real activation energy far lower, and a repulsive centre's field adds to it. Marcus's is (released − λ)²/4λ, for the mean relaxation energy λ, where the two are within twofold. A capture is inverted if it releases more than the final charge's relaxation energy. Light's energies are vertical ones, between the level and that band's edge. They're given where they lie in the gap and both charges keep the carrier on the defect, and don't show that it glows. A width is at half height, for a Gaussian. It takes one vibration along the line for all those in the cell, and so is narrower than they would give wherever soft and stiff ones both take part. A cross-section is for direct capture by many phonons alone, into one final structure, and is the coefficient over √(3kT/m), with the density-of-states mass. It leaves out capture through excited or hydrogen-like states, other vibrations, Auger capture and light, so a real one can be far larger. The carrier is taken to be in its band, though many oxides trap holes by themselves. A host's atom between the sites, with an empty site beside it, has sometimes just swung aside by about 1 Å, with its bonds whole. A small v is a vacancy.", "notes_with_values_in_HSE06_unless_they_name_another_method": ["Some of these results are doubtful; see the notes after them."], "band_gap_eV": {"HSE06": 8.11, "DD-r²SCAN": 10.15, "HISS": 9.45, "r²SCAN": 7.15}, "level_above_valence_band_eV": {"HSE06": 4.62, "DD-r²SCAN": 5.63, "HISS": 5.37, "r²SCAN": 3.6}, "distance_between_the_minima_u½Å": {"HSE06": 2.3, "DD-r²SCAN": 2.29, "HISS": 2.31, "r²SCAN": 2.26}, "longest_move_of_an_atom_Å": {"HSE06": 0.26, "DD-r²SCAN": 0.26, "HISS": 0.27, "r²SCAN": 0.25}, "part_of_each_relaxation_energy_from_ions_beyond_the_cell_eV": 0.39, "states": [{"charge": 1, "net_spin_μB": 0, "structure_in_HSE06": "One Si lies 0.33 Å from a 6-fold site of Al, with 6 O at 1.65 to 1.88 Å. One O lies 0.95 Å from a 4-fold site of O, with 1 O at 1.38 Å, 1 Si at 1.65 Å and 1 Al at 2.21 Å. Those two atoms are 1.65 Å apart.", "relaxation_energy_eV": {"HSE06": 3.15, "DD-r²SCAN": 3.41, "HISS": 3.55, "r²SCAN": 2.68}, "phonon_energy_meV": {"HSE06": 87, "DD-r²SCAN": 91, "HISS": 93, "r²SCAN": 80}, "Huang_Rhys_factor": {"HSE06": 35.0, "DD-r²SCAN": 37.0, "HISS": 37.0, "r²SCAN": 32.0}}, {"charge": 0, "net_spin_μB": 1, "structure_in_HSE06": "One O lies between the sites, with 1 Si at 1.61 Å, 4 O at 1.82 to 2.38 Å and 1 Al at 2.05 Å. One Si lies on a 6-fold site of Al, with 6 O at 1.61 to 1.94 Å. Those two atoms are 1.62 Å apart.", "relaxation_is_a_rough_one_from_an_extended_curve_in": "HSE06, DD-r²SCAN, HISS and r²SCAN", "relaxation_energy_eV": {"HSE06": 4.61, "DD-r²SCAN": 4.89, "HISS": 5.04, "r²SCAN": 4.22}, "phonon_energy_meV": {"HSE06": 70, "DD-r²SCAN": 72, "HISS": 73, "r²SCAN": 69}, "Huang_Rhys_factor": {"HSE06": 64.0, "DD-r²SCAN": 66.0, "HISS": 68.0, "r²SCAN": 59.0}}], "electron_capture": {"reaction": "Si_Al–O_i(+1) + e⁻ → Si_Al–O_i(0)", "centre": "attractive", "energy_released_eV": {"HSE06": 3.49, "DD-r²SCAN": 4.52, "HISS": 4.07, "r²SCAN": 3.55}, "barrier_rests_on_an_extended_curve_in": "HSE06, DD-r²SCAN, HISS and r²SCAN", "barrier_on_the_curves_eV": {"HSE06": 0.07, "DD-r²SCAN": 0.01, "HISS": 0.05, "r²SCAN": 0.02}, "Marcus's_barrier_eV": {"HSE06": 0.01, "DD-r²SCAN": 0.01, "HISS": 0.0, "r²SCAN": 0.0}, "absorbed_light_that_frees_the_carrier_eV": {"HSE06": 6.64, "DD-r²SCAN": 7.94, "HISS": 7.63, "r²SCAN": 6.23}, "doubts_on_the_cross_section": "The coupling along the line is very weak, as it is where symmetry forbids it, so other vibrations, or a band just past the edge, may carry the capture. An attractive centre often captures much faster through its hydrogen-like states.", "direct_multiphonon_cross_section_at_300_K_cm²": {"HSE06": 7.1e-18, "DD-r²SCAN": 3e-17, "HISS": 1.2e-17, "r²SCAN": 2e-17}, "its_range_among_the_hybrids_in_decades": 0.6, "in_HSE06": {"coupling_eV_per_u½Å": 0.0012, "coupling_taken_at": "Si_Al–O_i(0)", "Sommerfeld_factor_at_300_K": 10.0, "coefficient_at_300_K_cm³_per_s": 1.3e-10, "cross_section_cm²": {"150 K": 1.3e-17, "450 K": 5.4e-18}, "its_activation_energy_near_300_K_eV": -0.02}}, "hole_capture": {"reaction": "Si_Al–O_i(0) + h⁺ → Si_Al–O_i(+1)", "centre": "neutral", "energy_released_eV": {"HSE06": 4.62, "DD-r²SCAN": 5.63, "HISS": 5.37, "r²SCAN": 3.6}, "Marcus's_barrier_eV": {"HSE06": 0.04, "DD-r²SCAN": 0.13, "HISS": 0.07, "r²SCAN": 0.0}, "emitted_light_eV": {"HSE06": 1.48, "DD-r²SCAN": 2.21, "HISS": 1.82, "r²SCAN": 0.92}, "its_width_at_0_K_eV": {"HSE06": 0.88, "DD-r²SCAN": 0.94, "HISS": 0.96}, "direct_multiphonon_cross_section_at_300_K_cm²": {"HSE06": 2.3e-18, "DD-r²SCAN": 7.8e-21, "HISS": 3.7e-19, "r²SCAN": 3.9e-17}, "its_range_among_the_hybrids_in_decades": 2.5, "in_HSE06": {"coupling_eV_per_u½Å": 0.055, "coupling_taken_at": "Si_Al–O_i(0)", "Sommerfeld_factor_at_300_K": 1.0, "coefficient_at_300_K_cm³_per_s": 1.8e-11, "cross_section_cm²": {"150 K": 2.1e-18, "450 K": 4.1e-18}, "its_activation_energy_near_300_K_eV": 0.02}}, "agreement_between_methods": {"the_level_lies": {"in the gap's upper half": "HSE06, DD-r²SCAN, HISS and r²SCAN"}, "the_lower_barrier_on_the_curves_is": {"the electron's": "HSE06, DD-r²SCAN, HISS and r²SCAN"}, "the_electron's_capture_is": {"not inverted": "HSE06, DD-r²SCAN, HISS and r²SCAN"}, "the_hole's_capture_is": {"inverted": "HSE06, DD-r²SCAN, HISS and r²SCAN"}, "range_of_λ_among_the_hybrids_as_percent_of_its_mean": 10}, "atoms_in_HSE06": {"orbital_that_takes_the_carrier": "By Löwdin's projections at x = 0.5 and one k-point, which can make like atoms differ, it has 46% on O1 (mostly p) and 42% on O2 (mostly p), and 0% on the half of the atoms that is furthest from the defect.", "bonds_and_near_distances_that_change_most_Å_from_+1_to_0": ["O2–O1 1.380 → 1.824", "Al1–O1 2.215 → 2.048", "O11–Al1 1.872 → 2.019", "O2–Al2 1.894 → 1.773", "O2–Al1 1.896 → 1.806", "Al1–O10 1.852 → 1.934"], "columns": "atom | place at x = 0, in Å from the defect's middle | move to x = 1, in Å | moments at x = 0 and 1, in μB | Bader charges likewise", "nearest_atoms": ["O1 | 0.19 -0.50 0.62 | -0.13 0.08 0.19 | 0.00 0.47 | -0.85 -1.24", "Si1 | -0.19 0.50 -0.62 | -0.01 -0.05 0.10 | 0.00 0.02 | 3.31 3.30", "O2 | 1.16 -1.47 0.41 | 0.16 -0.18 -0.10 | 0.00 0.39 | -0.95 -1.38", "O3 | -0.77 1.60 -1.81 | 0.01 -0.03 0.04 | 0.00 0.00 | -1.72 -1.72", "O4 | -1.76 0.36 0.21 | -0.10 0.02 -0.03 | 0.00 0.04 | -1.68 -1.68", "O5 | 0.63 1.81 0.28 | 0.01 0.01 0.01 | 0.00 0.00 | -1.71 -1.71", "O6 | 1.33 0.29 -1.69 | 0.01 0.00 0.00 | 0.00 0.00 | -1.70 -1.71", "O7 | -0.77 -0.89 -1.76 | 0.01 -0.02 0.04 | 0.00 0.00 | -1.71 -1.71", "Al1 | -0.07 -2.59 1.32 | 0.04 0.16 -0.09 | 0.00 0.01 | 2.60 2.60", "O8 | -0.81 -1.28 2.64 | -0.07 0.00 0.07 | 0.00 0.00 | -1.71 -1.72", "Al2 | 2.42 -1.12 -0.96 | -0.01 0.00 -0.02 | 0.00 0.01 | 2.59 2.59", "O9 | 3.16 -2.42 0.39 | 0.15 -0.05 -0.04 | 0.00 0.04 | -1.70 -1.69", "O10 | 0.70 -4.01 0.41 | -0.01 -0.01 -0.01 | 0.00 0.00 | -1.72 -1.72", "O11 | -0.77 -3.78 2.58 | 0.00 0.04 -0.01 | 0.00 0.00 | -1.73 -1.72"]}, "curves_in_HSE06": {"columns": "x | Q in u½Å | the cell's energy in eV above its own minimum, of Si_Al–O_i(+1) | of Si_Al–O_i(0). Brackets mark a point that the curve leaves out, as one charge's electrons are changing their state there or before it, and a dash one that wasn't obtained.", "points": ["-0.61 | -1.41 | 2.642 | (6.247)", "-0.47 | -1.09 | 1.436 | (5.045)", "-0.33 | -0.76 | 0.630 | (4.242)", "-0.19 | -0.44 | 0.197 | (3.808)", "0.00 | 0.00 | 0.000 | (3.607)", "0.25 | 0.57 | 0.255 | 2.281", "0.50 | 1.15 | 0.888 | 0.926", "0.75 | 1.72 | 1.753 | 0.212", "1.00 | 2.30 | 2.751 | 0.000", "1.20 | 2.75 | 3.596 | 0.115", "1.46 | 3.35 | 4.731 | 0.568", "1.74 | 4.00 | 5.970 | 1.364", "2.07 | 4.74 | (7.387) | 2.560"]}, "repeats": {"HSE06_in_80_sites_at_one_k_point": {"note": "A relaxation energy is a rough one, from an extended curve.", "level_above_valence_band_eV": 4.61, "distance_u½Å": 2.23, "relaxation_energies_eV": [3.18, 4.65], "barriers_eV": {"electron": 0.07, "hole": 0.33}}}, "host_crystal": {"primitive_cell_Å": ["-4.7596 0.0000 0.0000", "2.3798 -4.1219 0.0000", "-2.3798 1.3740 4.3321"], "supercell_matrix": [[-2, -3, -1], [0, 2, -1], [3, 0, -1]], "nearest_image_Å": 12.7, "means_over_directions_in_r²SCAN": {"optical_permittivity": 3.1, "static_permittivity": 10.1, "mean_longitudinal_optical_phonon_meV": 108}, "masses_of_one_band_and_valley_in_HSE06": {"electron": {"density_of_states": 0.38, "harmonic_mean": 0.38}, "hole": {"density_of_states": 2.1, "harmonic_mean": 0.9}}}, "notes_on_the_results": {"notes_with_values_in_HSE06_unless_they_name_another_method": ["At the other charge's structure Si_Al–O_i(+1) has a lower electronic state than the one whose values are given: by 0.12 eV in DD-r²SCAN (net spin 0 μB) and 0.06 eV in HISS (net spin 0 μB).", "This Si_Al–O_i(0) lies 0.26 eV above the lowest that was found at that charge, and so is metastable. The level between the two charges' lowest states is at 4.36 eV from the valence band's edge.", "Si_Al–O_i(0) is never the lowest charge (a negative U), by at least 0.44 eV: +1 and -1 are equal at 3.93 eV from the valence band's edge."]}, "run_times": ["HSE06 relaxation and search for lower electronic states in our DFT code, 4 runs (191 atoms): 19 to 26 s each on one H100.", "HSE06 in our DFT code: both charges' relaxations, the points of both curves, and the searches for lower electronic states, 2 runs (81 to 191 atoms): 76 to 162 s each on one H100.", "HSE06 relaxation of the perfect supercell, and band edges in the primitive cell, in our DFT code, 2 runs (80 to 190 atoms): 9 to 22 s each on one H200.", "HSE06 electron–phonon couplings with the band edges in our DFT code (191 atoms): 79 s on one H100.", "DD-r²SCAN in our DFT code: both charges' relaxations, the points of both curves, and the searches for lower electronic states (191 atoms): 214 s on one H100.", "DD-r²SCAN relaxation of the perfect supercell, and band edges in the primitive cell, in our DFT code (190 atoms): 14 s on one H200.", "HISS in our DFT code: both charges' relaxations, the points of both curves, and the searches for lower electronic states (191 atoms): 229 s on one H100.", "HISS relaxation of the perfect supercell, and band edges in the primitive cell, in our DFT code (190 atoms): 28 s on one H200.", "r²SCAN in our DFT code: both charges' relaxations, the points of both curves, and the searches for lower electronic states (191 atoms): 748 s on 32 vCPUs (AMD EPYC 9755).", "r²SCAN relaxation of the perfect supercell, and band edges in the primitive cell, in our DFT code (190 atoms): 12 s on 32 vCPUs (AMD EPYC)."]}